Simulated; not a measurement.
{"material": "amorphous SiO₂/largely crystalline HfO₂ with an oxide layer of 75% Lu and 25% Zr", "family": "dipole layers between amorphous silica and largely crystalline hafnia", "design": {"dopant": "Lu", "codopant": "Zr", "share": 25}, "added_cations_1e14_per_cm2": {"Lu": 5.44, "Zr": 1.81}, "method": "Learned potentials made this structure. NEP89 quenched the two films, and PET-MAD relaxed them, and then, with every mass set to 25 u, melted the middle of the stack at 5000 K, held it at 3200 K for 4.5 ps, cooled it to 1400 K in 9 ps and then to 100 K, and relaxed it. r²SCAN at 500 eV (PAW, Γ point, dipole correction) then relaxed it for up to 12 steps, towards 0.12 eV/Å. Atoms tagged 0 stayed where the potentials put them, and those tagged 2 moved as one body. The undoped stacks' and crystalline oxides' values were calculated beforehand in the DFT code, with the same PAW files. A threshold shift is the vacuum step of a blank, which is the same stack with a layer of HfO₂, less this stack's.", "check_against_measurements": "This method missed its check: for six elements, differences between mean shifts were 0.32 V off, where 0.25 was allowed and predicting no change gives 0.44. That supports a large change's direction, and not its size. The other quantities are unchecked. No measured shift was compared for Lu. No measured shift was compared for Zr.", "limits": "There is no silicon channel, gate metal or fixed charge, and the layer was put at the interface by hand. The potentials have no explicit long-range electrostatics. PET-MAD's energies favour large dipoles more than r²SCAN's do, so it probably exaggerates differences between layers. The slab's free faces can set its gap. The melt's height is fixed by an assumed volume for each oxide, which the added thickness mostly repeats.", "note": "This is one small glass. Its step scatters from glass to glass by 0.6 to 1.2 V, depending on the layer, so only the mean of many is a prediction. A state's shares are as the DFT code divides it among the atoms, and another division would give other shares.", "zero_of_the_shifts": "The blank only adds HfO₂ to HfO₂, which should shift nothing, yet its vacuum step lies 0.26 ± 0.05 V from that of the stack with no layer, for an unknown cause. So the zero of these shifts is unsure by about that much, and those from the blank were mostly more negative than the measured ones. This layer's mean shift is negative from the blank and positive from the stack with no layer, so the calculation doesn't show which way it moves a threshold.", "threshold_shift_of_all_cells_V": {"mean": -0.255, "standard_error": 0.071, "cells": 127, "mean_from_the_stack_with_no_layer": 0.009}, "r2SCAN": {"vacuum_step_hafnia_less_silica_eV": -1.541, "slab_gap_eV": 4.395, "highest_filled_state_shares": {"Si": 0.0, "O": 0.89, "Hf": 0.03, "Lu": 0.08, "Zr": 0.0}, "lowest_empty_state_shares": {"Si": 0.0, "O": 0.4, "Hf": 0.59, "Lu": 0.0, "Zr": 0.01}, "threshold_shift_V": -0.311, "largest_force_left_eV_per_angstrom": 0.114, "dopants": {"Lu": {"effective_coordination_number": 4.94, "oxygen_bond_angstrom": 2.188, "share_of_its_oxygens_on_Si": 0.56, "share_of_its_oxygens_on_Hf": 0.48}, "Zr": {"effective_coordination_number": 5.63, "oxygen_bond_angstrom": 2.082, "share_of_its_oxygens_on_Si": 0.2, "share_of_its_oxygens_on_Hf": 0.7}}, "Si_O_Si_bridges": 40, "oxygens_on_one_Si": 16, "O_O_bonds": 0}, "structure_from_the_learned_potentials": {"cell_angstrom": [10.5, 10.5, 29.0], "elements": "Si Si Si O O O O O Si O O O O O O O O O Si O Si O O O Si O O O O O Si O Si O O Si Si O Si Si Si O O O Si O O O Si O O Si O Si Si O O O O O O O O Si O O O Si Si O Si Si Hf O O Hf Hf O Hf O O O O O O Hf O Hf O Hf Hf O O Hf Hf O O O O Hf O O Hf O O O O Hf Hf Hf O Hf O O O O O Hf O O O O O Hf O Hf Hf O Hf O O O Hf O Hf O O O O O Hf O O O O Lu Lu O O Lu O Zr O O Lu Zr Lu O O O O O O Lu O", "tags": "101000110010010110110100101010110101100011110110011011010001100101011000122122212221121222221212122211121121112211112121112121221111222221211121111111111111111111111", "positions_angstrom": [[2.192, 4.416, 15.363], [5.356, 6.507, 5.859], [5.534, 1.559, 9.223], [4.18, 5.397, 5.698], [1.628, 4.806, 5.627], [1.114, 8.47, 7.793], [4.899, 2.391, 10.48], [4.003, 1.302, 12.846], [8.049, 5.33, 6.071], [6.78, 2.412, 8.524], [1.544, 9.762, 12.517], [6.089, 2.103, 6.007], [2.906, 4.525, 7.922], [4.106, 8.338, 14.051], [0.042, 10.028, 5.994], [8.137, 4.339, 11.91], [1.216, 4.771, 14.162], [6.75, 5.894, 5.266], [3.348, 5.514, 9.131], [4.75, 5.151, 9.811], [1.043, 8.726, 6.201], [5.65, 8.05, 9.673], [2.514, 9.02, 5.642], [9.442, 9.755, 8.327], [0.316, 1.963, 9.446], [4.476, 9.098, 7.545], [4.607, 9.209, 11.706], [7.927, 3.803, 6.579], [5.208, 6.625, 12.41], [8.487, 1.21, 6.776], [9.192, 3.95, 10.766], [1.29, 3.226, 9.479], [0.017, 8.71, 8.951], [0.152, 4.31, 11.525], [3.513, 2.834, 5.985], [0.386, 0.404, 12.018], [5.938, 9.258, 10.728], [0.571, 7.324, 5.541], [4.574, 1.642, 6.358], [4.758, 7.742, 8.379], [4.168, 2.6, 11.956], [0.899, 0.986, 10.602], [6.019, 0.152, 9.889], [1.764, 0.422, 15.295], [0.358, 5.767, 5.98], [9.373, 2.48, 10.068], [0.929, 8.802, 10.291], [5.62, 6.753, 7.442], [9.351, 6.058, 8.505], [2.163, 5.474, 10.262], [8.875, 4.944, 9.542], [4.083, 9.208, 5.964], [5.111, 3.672, 12.761], [1.638, 4.07, 10.813], [9.804, 0.37, 7.198], [9.61, 7.412, 9.302], [4.896, 7.964, 5.24], [0.142, 5.61, 7.6], [4.504, 1.344, 7.963], [3.45, 5.482, 15.358], [9.501, 10.167, 11.853], [0.369, 1.413, 7.903], [4.37, 0.25, 5.541], [0.277, 0.646, 14.767], [9.456, 5.36, 5.244], [2.648, 7.502, 12.016], [3.315, 7.041, 8.546], [1.231, 8.249, 11.792], [4.183, 7.821, 12.483], [8.207, 6.273, 7.391], [3.06, 4.377, 6.299], [7.349, 2.369, 6.988], [4.608, 4.854, 19.446], [9.809, 5.206, 23.704], [6.312, 8.013, 23.759], [8.179, 0.021, 19.59], [1.062, 9.164, 23.328], [9.811, 10.456, 23.705], [8.06, 3.914, 23.333], [9.19, 4.874, 15.522], [1.061, 7.694, 21.938], [1.059, 5.17, 21.746], [2.809, 5.207, 23.699], [8.03, 3.337, 17.983], [7.658, 0.456, 17.676], [2.811, 1.331, 22.229], [8.416, 6.981, 13.971], [8.063, 9.163, 23.332], [6.308, 2.764, 23.76], [6.31, 1.327, 22.235], [1.06, 3.914, 23.328], [8.058, 2.443, 21.946], [10.075, 4.096, 19.13], [2.811, 6.58, 22.23], [8.071, 4.714, 19.529], [4.569, 10.42, 21.747], [7.856, 8.564, 19.32], [2.812, 8.017, 23.755], [4.566, 5.171, 21.748], [4.561, 3.914, 23.33], [2.923, 6.417, 20.109], [2.47, 9.555, 19.181], [1.002, 0.484, 19.504], [8.061, 7.693, 21.944], [6.267, 3.695, 19.698], [10.135, 9.563, 18.87], [8.06, 5.167, 21.749], [7.917, 6.375, 15.822], [8.439, 10.052, 15.998], [8.581, 8.82, 13.044], [4.563, 7.695, 21.941], [9.808, 1.328, 22.232], [7.397, 9.677, 14.436], [6.33, 0.891, 19.981], [4.488, 1.119, 17.935], [6.317, 6.207, 20.061], [8.06, 10.418, 21.75], [6.275, 2.297, 17.838], [6.31, 5.204, 23.707], [9.692, 1.235, 20.154], [1.04, 6.854, 18.294], [0.957, 1.712, 17.996], [1.059, 10.42, 21.746], [1.133, 5.214, 19.613], [9.814, 8.016, 23.756], [6.316, 7.529, 18.532], [4.564, 9.164, 23.33], [1.058, 2.443, 21.938], [9.648, 7.675, 18.507], [8.05, 6.165, 18.023], [4.885, 8.744, 19.131], [9.739, 6.413, 20.13], [6.312, 6.578, 22.233], [4.561, 2.445, 21.94], [9.81, 6.579, 22.231], [6.311, 10.454, 23.708], [2.812, 10.457, 23.698], [4.792, 3.75, 17.616], [2.809, 2.766, 23.754], [4.593, 6.374, 17.997], [4.359, 0.105, 19.607], [2.808, 1.326, 20.15], [9.811, 2.766, 23.757], [3.264, 8.215, 16.595], [2.727, 3.993, 19.304], [6.019, 5.044, 11.43], [9.912, 5.44, 13.46], [0.376, 1.42, 13.293], [6.357, 7.852, 16.533], [5.122, 3.723, 15.065], [2.703, 3.301, 11.721], [2.955, 7.77, 18.476], [6.162, 5.573, 15.331], [10.481, 7.493, 12.477], [2.869, 2.609, 17.572], [4.603, 7.086, 15.697], [3.184, 10.323, 13.944], [1.408, 4.234, 16.798], [9.005, 8.174, 16.613], [9.697, 1.33, 15.795], [7.208, 8.846, 11.602], [9.97, 9.727, 14.543], [3.082, 3.016, 15.364], [9.942, 3.216, 17.042], [6.328, 2.293, 15.906]]}, "structure_after_r2SCAN": {"cell_angstrom": [10.5, 10.5, 29.0], "elements": "Si Si Si O O O O O Si O O O O O O O O O Si O Si O O O Si O O O O O Si O Si O O Si Si O Si Si Si O O O Si O O O Si O O Si O Si Si O O O O O O O O Si O O O Si Si O Si Si Hf O O Hf Hf O Hf O O O O O O Hf O Hf O Hf Hf O O Hf Hf O O O O Hf O O Hf O O O O Hf Hf Hf O Hf O O O O O Hf O O O O O Hf O Hf Hf O Hf O O O Hf O Hf O O O O O Hf O O O O Lu Lu O O Lu O Zr O O Lu Zr Lu O O O O O O Lu O", "tags": "101000110010010110110100101010110101100011110110011011010001100101011000122122212221121222221212122211121121112211112121112121221111222221211121111111111111111111111", "positions_angstrom": [[1.861, 4.812, 15.242], [5.356, 6.507, 5.859], [5.53, 1.564, 9.209], [4.18, 5.397, 5.698], [1.628, 4.806, 5.627], [1.114, 8.47, 7.793], [4.836, 2.278, 10.505], [3.89, 1.402, 12.99], [8.049, 5.33, 6.071], [6.78, 2.412, 8.524], [1.468, 9.93, 12.586], [6.089, 2.103, 6.007], [2.906, 4.525, 7.922], [4.024, 8.613, 13.838], [0.042, 10.028, 5.994], [8.113, 4.436, 11.885], [0.876, 4.996, 14.024], [6.75, 5.894, 5.266], [3.35, 5.513, 9.12], [4.768, 5.123, 9.751], [1.043, 8.726, 6.201], [5.729, 8.011, 9.617], [2.514, 9.02, 5.642], [9.442, 9.755, 8.327], [0.312, 2.016, 9.423], [4.476, 9.098, 7.545], [4.518, 9.303, 11.42], [7.927, 3.803, 6.579], [5.019, 6.766, 12.288], [8.487, 1.21, 6.776], [9.167, 3.977, 10.743], [1.202, 3.339, 9.421], [0.017, 8.71, 8.951], [0.103, 4.425, 11.465], [3.513, 2.834, 5.985], [0.385, 0.587, 11.979], [5.927, 9.295, 10.596], [0.571, 7.324, 5.541], [4.574, 1.642, 6.358], [4.758, 7.742, 8.379], [4.082, 2.596, 11.948], [0.983, 1.091, 10.568], [6.098, 0.151, 9.744], [1.48, 0.824, 15.376], [0.358, 5.767, 5.98], [9.36, 2.492, 10.088], [0.874, 8.932, 10.296], [5.62, 6.753, 7.442], [9.351, 6.058, 8.505], [2.203, 5.505, 10.279], [8.822, 4.934, 9.501], [4.083, 9.208, 5.964], [4.995, 3.78, 12.651], [1.589, 4.123, 10.783], [9.804, 0.37, 7.198], [9.644, 7.393, 9.325], [4.896, 7.964, 5.24], [0.142, 5.61, 7.6], [4.504, 1.344, 7.963], [3.079, 5.907, 15.141], [9.482, 10.388, 11.751], [0.369, 1.413, 7.903], [4.37, 0.25, 5.541], [0.072, 1.049, 14.681], [9.456, 5.36, 5.244], [2.508, 7.636, 11.968], [3.315, 7.041, 8.546], [1.13, 8.447, 11.823], [4.051, 8.022, 12.312], [8.207, 6.273, 7.391], [3.06, 4.377, 6.299], [7.349, 2.369, 6.988], [4.252, 5.405, 19.212], [9.42, 5.781, 23.41], [5.924, 8.588, 23.465], [7.811, 0.536, 19.31], [0.674, 9.739, 23.034], [9.422, 11.031, 23.411], [7.671, 4.489, 23.039], [8.874, 5.274, 15.376], [0.672, 8.27, 21.644], [0.67, 5.745, 21.452], [2.421, 5.782, 23.405], [7.681, 3.818, 17.796], [7.302, 0.958, 17.418], [2.422, 1.906, 21.935], [8.127, 7.279, 13.761], [7.674, 9.738, 23.038], [5.919, 3.339, 23.466], [5.921, 1.902, 21.941], [0.672, 4.49, 23.033], [7.67, 3.018, 21.652], [9.719, 4.643, 18.908], [2.423, 7.156, 21.935], [7.72, 5.237, 19.292], [4.18, 10.995, 21.453], [7.48, 9.085, 19.05], [2.423, 8.592, 23.461], [4.177, 5.746, 21.454], [4.172, 4.489, 23.036], [2.53, 7.039, 19.797], [2.088, 10.08, 18.872], [0.607, 0.989, 19.24], [7.673, 8.268, 21.649], [5.912, 4.25, 19.508], [9.735, 10.105, 18.564], [7.671, 5.742, 21.455], [7.595, 6.782, 15.606], [8.148, 10.541, 15.767], [8.485, 9.136, 12.948], [4.175, 8.27, 21.647], [9.42, 1.903, 21.938], [7.202, 10.116, 14.179], [5.947, 1.441, 19.68], [4.136, 1.586, 17.651], [5.914, 6.769, 19.789], [7.671, 10.993, 21.456], [5.921, 2.798, 17.673], [5.921, 5.78, 23.412], [9.306, 1.77, 19.872], [0.679, 7.43, 17.958], [0.56, 2.239, 17.775], [0.67, 10.995, 21.451], [0.782, 5.787, 19.301], [9.425, 8.591, 23.462], [5.96, 8.06, 18.261], [4.176, 9.739, 23.036], [0.67, 3.018, 21.644], [9.28, 8.207, 18.221], [7.684, 6.665, 17.792], [4.502, 9.263, 18.815], [9.396, 6.976, 19.848], [5.923, 7.153, 21.939], [4.173, 3.02, 21.646], [9.421, 7.154, 21.937], [5.922, 11.029, 23.414], [2.423, 11.032, 23.404], [4.435, 4.248, 17.456], [2.42, 3.342, 23.459], [4.204, 6.905, 17.691], [3.978, 0.604, 19.326], [2.432, 1.867, 19.828], [9.422, 3.341, 23.463], [3.045, 8.87, 16.219], [2.378, 4.554, 19.163], [5.971, 5.198, 11.395], [9.614, 5.706, 13.288], [0.304, 1.69, 13.173], [6.048, 8.288, 16.262], [4.769, 4.09, 14.866], [2.616, 3.278, 11.668], [2.583, 8.337, 18.099], [5.84, 5.944, 15.15], [10.346, 7.735, 12.493], [2.516, 3.087, 17.496], [4.326, 7.422, 15.499], [3.038, 10.518, 14.278], [1.092, 4.761, 16.695], [8.642, 8.616, 16.345], [9.402, 1.814, 15.548], [7.175, 8.944, 11.51], [9.779, 10.115, 14.487], [2.742, 3.421, 15.292], [9.594, 3.696, 16.836], [6.0, 2.746, 15.742]]}, "run_times": ["melt and quench of 2 cells with the learned potential PET-MAD, 64 runs (165 atoms): 2,137 to 4,841 s each on 4 vCPUs (AMD EPYC, Intel Xeon).", "r²SCAN relaxation, 127 runs (165 atoms): 140 to 736 s each on 16 vCPUs (AMD EPYC, Intel Xeon).", "HSE06 single point, 4 runs (165 atoms): 404 to 910 s each on 16 vCPUs (AMD EPYC, Intel Xeon)."]}